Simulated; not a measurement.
{"formula": "HoAgSn", "space_group": "P6_3mc", "property": "Seebeck coefficient against doping and temperature", "of": {"carriers": "holes"}, "method": {"name": "Boltzmann equation at a constant relaxation time, on r²SCAN's bands with spin–orbit coupling", "program": "VASP 6.6.1 and BoltzTraP2 26.3.1", "known_error": "In our tests on six undoped semimetals at 300 K, it had the wrong sign in four, and missed the measured coefficients by 9 to 177 μV/K. In later tests with our DFT code on ScAs and WSi₂, whose bands overlap by over 1 eV, it had the right signs, and missed their small coefficients by up to 7 μV/K. Our only test on a doped crystal whose bands overlap by over 0.1 eV in r²SCAN was Cu₃SbSe₄, which is really a semiconductor, and there it missed measured coefficients by up to 340 μV/K."}, "notes": ["The bands are VASP's, with its own PAW files, since our DFT code can't give spin–orbit coupling with the PAW files that we made to hold 4f in the core. So their gap without the coupling can differ from the ground state's.", "Each mass is that of one parabolic band with as many holes and the same conductivity or Seebeck coefficient. Those are of the holes alone, and count the undoped crystal's own among them.", "The values without an axis are for grains of all orientations side by side.", "While one sign of carrier conducts, the coefficient depends on how the relaxation time changes with energy, and not on its length. The second set of values has scattering in proportion to the density of states, which in doped crystals missed measurements by more, nearly always falling short, and sometimes had the wrong sign. Among undoped semimetals it had the measured sign in CoSi, NbP, NbAs, TaAs and ScAs, but on r²SCAN's bands not in Fe₂VAl.", "Doping only moves the Fermi level in the static crystal's bands, which is crude at 10²¹ per cm³. Phonon drag and polarons are left out, and whether the crystal can be so doped or so heated isn't calculated.", "The remaining notes are on the crystal's structure and ground state.", "Ho is calculated as trivalent, with its 4f electrons held in the core, so their moment and levels are left out. Its PAW file is pslibrary's, regenerated with an added f projector that was set by agreement with VASP.", "The ground state's values with spin–orbit coupling are our DFT code's without it, plus the changes that VASP finds in r²SCAN, since our DFT code can't add it with our PAW files that hold 4f electrons in the core."], "caution": "Some of these results are doubtful; see the notes after them.", "values": {"net_doping_per_cm3": [1e+18, 1e+19, 1e+20, 1e+21], "seebeck_coefficient_microvolt_per_K": {"300 K": [-14, -14, -14, 8], "600 K": [-25, -25, -24, 14], "900 K": [-31, -30, -29, 18]}, "seebeck_coefficient_with_scattering_by_density_of_states_microvolt_per_K": {"300 K": [7, 7, 7, -31], "600 K": [15, 15, 15, -23], "900 K": [17, 17, 15, -14]}, "seebeck_coefficient_by_axis_microvolt_per_K": {"a": {"300 K": [-13, -13, -13, 4], "600 K": [-24, -24, -24, 7], "900 K": [-30, -30, -29, 8]}, "c": {"300 K": [-17, -17, -15, 24], "600 K": [-30, -29, -26, 43], "900 K": [-34, -34, -28, 55]}}, "conductivity_over_relaxation_time_1e18_per_ohm_m_s": {"300 K": [77, 77, 74, 60], "600 K": [77, 77, 74, 63], "900 K": [78, 77, 75, 68]}, "conductivity_over_relaxation_time_by_axis_1e18_per_ohm_m_s": {"a": {"300 K": [97, 97, 94, 72], "600 K": [96, 96, 93, 75], "900 K": [96, 96, 94, 81]}, "c": {"300 K": [37, 36, 35, 37], "600 K": [38, 37, 36, 39], "900 K": [40, 40, 39, 43]}}, "undoped_seebeck_coefficient_microvolt_per_K": {"300 K": -14, "600 K": -25, "900 K": -31}, "undoped_seebeck_coefficient_with_scattering_by_density_of_states_microvolt_per_K": {"300 K": 7, "600 K": 15, "900 K": 17}, "undoped_seebeck_coefficient_by_axis_microvolt_per_K": {"a": {"300 K": -13, "600 K": -24, "900 K": -30}, "c": {"300 K": -17, "600 K": -30, "900 K": -34}}, "undoped_conductivity_over_relaxation_time_1e18_per_ohm_m_s": {"300 K": 77, "600 K": 77, "900 K": 78}, "undoped_conductivity_over_relaxation_time_by_axis_1e18_per_ohm_m_s": {"a": {"300 K": 97, "600 K": 96, "900 K": 96}, "c": {"300 K": 37, "600 K": 38, "900 K": 40}}, "undoped_carriers_of_each_sign_per_cm3": {"300 K": 4.2e+20, "600 K": 4.4e+20, "900 K": 5e+20}, "fermi_level_below_the_valence_band_top_eV": {"300 K": [0.7, 0.71, 0.72, 0.97], "600 K": [0.71, 0.72, 0.73, 0.96], "900 K": [0.73, 0.73, 0.75, 0.95]}, "conductivity_mass_in_electron_masses": {"300 K": [0.25, 0.25, 0.26, 0.47], "600 K": [0.26, 0.26, 0.27, 0.46], "900 K": [0.29, 0.29, 0.3, 0.47]}, "seebeck_mass_in_electron_masses": {"300 K": [0.21, 0.21, 0.21, 0.29], "600 K": [0.2, 0.2, 0.2, 0.37], "900 K": [0.23, 0.23, 0.23, 0.45]}, "highest_power_factor_over_relaxation_time_1e10_W_per_m_K2_s": {"300 K": 0.38, "600 K": 1.3, "900 K": 2.2}, "doping_at_that_power_factor_per_cm3": {"300 K": 1e+21, "600 K": 1e+21, "900 K": 1e+21}, "seebeck_coefficient_at_that_power_factor_microvolt_per_K": {"300 K": 8, "600 K": 14, "900 K": 18}, "overlap_of_these_bands_eV": 0.88}, "structure": {"cell": {"a": 4.684, "c": 7.384}, "sites": [["Ho", "2a", 0, 0, 0], ["Ag", "2b", "1/3", "2/3", 0.1812], ["Sn", "2b", "1/3", "2/3", 0.7793]], "relaxed_in": "r²SCAN", "starting_structure": "a calculated one from the Materials Project"}, "ground_state": {"method": "r²SCAN", "program": "our DFT code", "energy_above_hull_meV_per_atom": 0, "magnetic_order_without_4f_moments": "none"}, "notes_on_the_results": {"notes": ["The undoped crystal's own electrons and holes change the coefficient by 10 μV/K or more up to 10²⁰ per cm³ at 300 K, up to 10²⁰ at 600 K and up to 10²¹ at 900 K, and the second set's often at heavier doping and lower temperature too. Those values, of which some even have their sign reversed, hang on the overlap, and on giving electrons and holes the same relaxation time. r²SCAN can close a real gap. In our DFT code and without spin–orbit coupling, HSE06 gives these bands no gap.", "The bands have an overlap of 0.88 eV, against an overlap of 0.88 eV without spin–orbit coupling. A narrow gap or an overlap can change much with the method, and these results with it. The 4f electrons of Ho are held in the core. That leaves out their moments, which would scatter the carriers, and their levels, which may lie in the gap and trap them.", "Within 0.3 eV of their top, the valence bands have maxima at a point near k = (0, 0, 0.1) (2 valleys) and at a point near k = (0, 0, 0.12) (2 valleys, 0.05 eV lower). Here k is in the reciprocal axes of the conventional cell. Valleys with a barrier of under 15 meV between them count as one.", "BoltzTraP2 interpolated the bands from 668 k-points that symmetry leaves distinct, and misses further points in and around the overlap by about 2 meV.", "If the real crystal has a gap, even HSE06 may leave it too narrow or closed, since the structure was relaxed without one, which can move the bonds that set it.", "The undoped values hang on the overlap, and the coefficient above all on the assumption that electrons and holes have the same relaxation time. At 300, 600 and 900 K the two sets disagree even in its sign, so the bands alone don't settle it.", "The highest power factor is sought among the dopings of 10¹⁷ to 10²¹ per cm³ that give the coefficient the carriers' own sign, and leave the Fermi level within 0.5 eV of the overlap. At 300, 600 and 900 K it is still rising at one of those limits. At 300, 600 and 900 K its coefficient is under 100 μV/K in size, so the carriers' own conduction of heat would leave a poor thermoelectric.", "The remaining notes are on the crystal's structure and ground state.", "Learned potentials relaxed some other structures of this formula and put them higher, and DFT didn't calculate them, so one may still be lower."]}, "run_times": {"this_property": ["VASP, r²SCAN single point, 2 runs (6 atoms): 42 s (48 k-points, light settings) and 4.3 min (486 k-points) on 4 vCPUs.", "VASP, r²SCAN single point with band energies (6 atoms, 486 k-points, bands at 88 k-points): 3.2 min on 16 vCPUs (AMD EPYC).", "VASP, r²SCAN+SOC single point with band energies, 4 runs (6 atoms, 486 k-points): from 20 min (bands at 30 k-points) to 68 min (bands at 246 k-points) on 16 vCPUs, summing to 2.9 h.", "BoltzTraP2, band interpolation and Boltzmann transport (6 atoms, 22 bands, 668 irreducible k-points): 34 s on 4 vCPUs (Intel Xeon).", "BoltzTraP2, band interpolation and search for valleys (6 atoms, 22 bands, 668 irreducible k-points): 26 s on 4 vCPUs (Intel Xeon).", "Together these used 48 vCPU-hours."]}}